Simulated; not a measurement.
{"formula": "YbSeO4", "space_group": "Cmcm", "property": "Bader charges", "method": {"name": "r²SCAN, with Bader's analysis of the density", "program": "our DFT code", "known_error": "In our tests on over 100 crystals, our DFT code's and VASP's mean charges of an element differed by 0.01 e in the median, and by about 0.3 e at most, in perchlorates, where our DFT code's match a calculation with all the electrons."}, "notes": ["A Bader charge is not an oxidation state: in a salt it's usually smaller, and in an alloy it also counts how the atoms share the space.", "Our own script averages the atoms' charges, and gives any maximum of the density on a bond between two like atoms of a non-metal or metalloid to those atoms.", "Electrons between the atoms, as in an electride, count as an atom's unless the density has a maximum there.", "The values leave out spin–orbit coupling.", "The remaining notes are on the crystal's structure and ground state.", "r²SCAN binds trivalent Yb too weakly, by about 0.6 eV for each Yb atom beyond its usual error, and divalent YbCl₂ by 0.4, in our tests against measurement."], "caution": "The crystal's structure or ground state is in some doubt; see the notes after the results.", "structure": {"cell": {"a": 7.212, "b": 6.43, "c": 7.187}, "sites": [["Yb", "4c", 0, 0.1338, 0.25], ["Se", "4c", 0, 0.6407, 0.25], ["O", "8f", 0, 0.1953, 0.5687], ["O", "8g", 0.1839, 0.4824, 0.25]], "relaxed_in": "r²SCAN", "starting_structure": "a calculated one from the Open Quantum Materials Database"}, "values": {"mean_charges_e": {"Yb": 1.83, "Se": 2.79, "O": -1.15}, "mean_basin_volumes_Å3": {"Yb": 14.2, "Se": 8.7, "O": 15.1}}, "ground_state": {"method": "r²SCAN", "program": "our DFT code", "energy_above_hull_meV_per_atom": 186, "magnetic_order": "none"}, "notes_on_the_results": {"notes": ["The remaining notes are on the crystal's structure and ground state.", "Another structure of this formula, one built by analogy with a form of CaSeO₄, in space group Cmce, lies 61 meV per atom below the crystal.", "r²SCAN puts ytterbium's filled 4f states too high, which often closes a gap. In that functional the crystal's electrons nearly fill whole bands, so the real one may well be a semiconductor.", "Spin–orbit coupling takes the ground state's density of states at the Fermi level from 0.50 to 0.00 per eV per atom. So large a change may come from a sharp peak, and is then unreliable."]}, "run_times": {"this_property": ["Our DFT code, r²SCAN single point with Bader charges (12 atoms, 500 k-points): 18 s on 4 vCPUs (AMD EPYC)."]}}